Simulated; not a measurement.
{"material": "amorphous HfSiO₄ on monolayer WSe₂", "family": "amorphous insulators on monolayer channels", "design": {"channel": "WSe2", "host": "Hf", "guest": "Si", "share": 0.5, "nitrogen": 0}, "what": "one cell of amorphous HfSiO₄", "formula": "Hf18O72Si18", "method": "Quenched from the melt with the learned potential PET-MAD, which also gave the vibrations, and relaxed with its cell in r²SCAN (our DFT code). The gap with vibrations is from one snapshot, so its difference from the gap at rest is noisy. A gap is at Γ. It passes over one filled level for every 20 anions, and up to as many empty ones that are spread over fewer than ten atoms. The optical permittivity is from r²SCAN in VASP.", "check_against_measurements": {"summary": "This method failed its check, against 20 barriers for holes by photoemission on MoS₂ and WS₂ of one or more layers. A change of insulator was 1.31 eV off (root mean square), where 0.5 was allowed and predicting no change gives 1.28. The values were 1.0 eV off, and the worst, one each of TiO₂ and ZnO, 2.5 eV. Three changes of channel on silica were 0.95 eV off, against 0.57. Six conduction edges by internal photoemission were from 0.4 eV too low to 1.4 eV too high. These figures are from before hydrogen was tethered to the anions in the melt. The channel's gap, which the barrier for electrons subtracts, is unchecked, as are the density, the permittivity and the bonds.", "properties": {}}, "caveats": ["By our own rule, a cell is partly crystallised if its cations' strongest Bragg peak is over half a perfect crystal's. Glassy ones have 0.15 to 0.4 of it, and some lie between.", "The hybrid's gaps of these glasses can miss those of real films by about 2 eV either way. Silica's is 9.9 eV against a measured 8.9 (Afanas'ev and Stesmans, 2000)."], "quench_ps": 13.8, "partly_crystallised": false, "density_g_cm3": 4.892, "optical_permittivity_zz": 2.785, "gap_ev": {"r2scan": 5.042, "hse06": 6.126, "dielectric_dependent_pbe0": 7.937, "dielectric_dependent_pbe0_with_vibrations": 7.618}, "cations": {"Hf": {"anions_around": 5.722, "median_bond_angstrom": 2.065}, "Si": {"anions_around": 4.0, "median_bond_angstrom": 1.621}}, "largest_force_left_ev_angstrom": 0.043, "structure_from_learned_potential": {"lattice_angstrom": [[11.863, 0.0, 0.0], [0.0, 11.863, 0.0], [0.0, 0.0, 11.863]], "sites_fractional": [["Hf", 0.7256, 0.6289, 0.033], ["O", 0.8948, 0.6852, 0.8234], ["O", 0.1808, 0.8261, 0.1526], ["Hf", 0.5882, 0.4806, 0.5177], ["O", 0.0187, 0.3391, 0.1037], ["O", 0.1242, 0.6575, 0.81], ["O", 0.6312, 0.0628, 0.7137], ["Si", 0.5769, 0.132, 0.1814], ["O", 0.3163, 0.248, 0.6745], ["O", 0.0701, 0.085, 0.1128], ["O", 0.7252, 0.5343, 0.8927], ["O", 0.9677, 0.4509, 0.9045], ["O", 0.4813, 0.5956, 0.4605], ["O", 0.5763, 0.8542, 0.6449], ["Si", 0.7203, 0.7651, 0.4079], ["Hf", 0.1179, 0.6565, 0.4175], ["Si", 0.9405, 0.8846, 0.3971], ["O", 0.3428, 0.5175, 0.1045], ["Hf", 0.3495, 0.5975, 0.5565], ["Si", 0.2655, 0.2069, 0.5564], ["O", 0.3135, 0.4925, 0.8642], ["Hf", 0.4134, 0.3586, 0.7597], ["Si", 0.5814, 0.1442, 0.8126], ["O", 0.1333, 0.5542, 0.0455], ["O", 0.2438, 0.7425, 0.3593], ["O", 0.4141, 0.4585, 0.6183], ["O", 0.1264, 0.3762, 0.2878], ["Si", 0.2248, 0.3883, 0.3845], ["O", 0.89, 0.9036, 0.8379], ["O", 0.7913, 0.8174, 0.6696], ["O", 0.1344, 0.3166, 0.9235], ["O", 0.1382, 0.1229, 0.3362], ["Hf", 0.3618, 0.1309, 0.9831], ["Hf", 0.505, 0.5686, 0.1599], ["O", 0.5202, 0.4983, 0.8117], ["Si", 0.1313, 0.7374, 0.7008], ["O", 0.4879, 0.1466, 0.0832], ["O", 0.289, 0.974, 0.9649], ["O", 0.5243, 0.3419, 0.4517], ["Si", 0.7655, 0.541, 0.2956], ["Hf", 0.0485, 0.9195, 0.128], ["O", 0.5527, 0.2679, 0.7647], ["Hf", 0.2622, 0.4007, 0.9979], ["Si", 0.87, 0.864, 0.9673], ["Si", 0.3655, 0.8605, 0.9774], ["Si", 0.0055, 0.3331, 0.9596], ["O", 0.7801, 0.6751, 0.3247], ["Hf", 0.4159, 0.6263, 0.8764], ["O", 0.1612, 0.1161, 0.5618], ["O", 0.3959, 0.9138, 0.346], ["Si", 0.123, 0.0469, 0.4502], ["Si", 0.6737, 0.7564, 0.6486], ["Hf", 0.3788, 0.8454, 0.6967], ["O", 0.3381, 0.3426, 0.3239], ["Si", 0.6493, 0.5361, 0.78], ["O", 0.2179, 0.8412, 0.7194], ["O", 0.9962, 0.9942, 0.4594], ["O", 0.3597, 0.1516, 0.47], ["O", 0.6884, 0.6964, 0.5265], ["O", 0.6829, 0.1404, 0.9045], ["O", 0.4031, 0.6962, 0.2174], ["O", 0.4533, 0.8888, 0.0755], ["O", 0.9126, 0.2352, 0.9475], ["O", 0.7034, 0.1656, 0.1477], ["O", 0.17, 0.6626, 0.5873], ["O", 0.8663, 0.9823, 0.039], ["O", 0.9594, 0.902, 0.263], ["O", 0.4676, 0.0893, 0.8631], ["O", 0.2617, 0.2417, 0.1022], ["O", 0.9008, 0.5909, 0.0714], ["Si", 0.5617, 0.9922, 0.6236], ["O", 0.5373, 0.6015, 0.998], ["O", 0.6058, 0.817, 0.3633], ["O", 0.4306, 0.8213, 0.8599], ["O", 0.206, 0.9375, 0.4495], ["O", 0.4259, 0.9962, 0.6363], ["O", 0.6342, 0.6721, 0.7467], ["O", 0.1078, 0.6102, 0.2536], ["O", 0.5647, 0.0108, 0.2443], ["O", 0.5949, 0.0317, 0.4984], ["O", 0.8091, 0.8682, 0.4289], ["O", 0.3608, 0.7888, 0.5309], ["O", 0.7628, 0.7867, 0.992], ["O", 0.8918, 0.4894, 0.2884], ["O", 0.5169, 0.2025, 0.2909], ["O", 0.6998, 0.4833, 0.3973], ["Hf", 0.4739, 0.0607, 0.395], ["Hf", 0.0082, 0.4991, 0.1731], ["O", 0.2046, 0.3142, 0.4953], ["O", 0.7, 0.5273, 0.1736], ["O", 0.5187, 0.4181, 0.2332], ["O", 0.2341, 0.5177, 0.4334], ["Hf", 0.2435, 0.6706, 0.1479], ["O", 0.3896, 0.6694, 0.71], ["Hf", 0.5175, 0.832, 0.2204], ["Hf", 0.0072, 0.6103, 0.9237], ["Si", 0.8987, 0.7989, 0.7491], ["Hf", 0.1273, 0.2158, 0.1949], ["O", 0.365, 0.2907, 0.9165], ["O", 0.3108, 0.7297, 0.9948], ["O", 0.9887, 0.8062, 0.0107], ["O", 0.0107, 0.7966, 0.6726], ["Hf", 0.7996, 0.1348, 0.0129], ["O", 0.6779, 0.4748, 0.6624], ["O", 0.613, 0.7151, 0.1546], ["Si", 0.4745, 0.3342, 0.3269], ["Si", 0.3027, 0.8482, 0.4226], ["O", 0.0019, 0.7675, 0.4318]]}, "structure_after_r2scan": {"lattice_angstrom": [[11.884, 0.168, -0.01], [0.168, 11.568, 0.012], [-0.01, 0.012, 12.029]], "sites_fractional": [["Hf", 0.7259, 0.6256, 0.029], ["O", 0.8953, 0.6864, 0.8197], ["O", 0.175, 0.8282, 0.149], ["Hf", 0.5951, 0.4775, 0.5184], ["O", 0.023, 0.3424, 0.1025], ["O", 0.1249, 0.6605, 0.8065], ["O", 0.6375, 0.0533, 0.7207], ["Si", 0.5823, 0.1348, 0.1836], ["O", 0.3139, 0.2445, 0.6738], ["O", 0.0613, 0.088, 0.1168], ["O", 0.7268, 0.5274, 0.8906], ["O", 0.971, 0.4561, 0.9043], ["O", 0.4862, 0.5982, 0.4696], ["O", 0.5718, 0.8501, 0.6427], ["Si", 0.717, 0.7656, 0.4053], ["Hf", 0.1207, 0.6601, 0.4162], ["Si", 0.9345, 0.889, 0.3948], ["O", 0.3466, 0.5134, 0.1019], ["Hf", 0.3514, 0.5975, 0.5587], ["Si", 0.2638, 0.2032, 0.5569], ["O", 0.3152, 0.489, 0.864], ["Hf", 0.4102, 0.3533, 0.7601], ["Si", 0.5872, 0.1358, 0.8196], ["O", 0.1352, 0.5574, 0.0457], ["O", 0.2483, 0.7424, 0.3598], ["O", 0.4133, 0.4547, 0.6206], ["O", 0.1297, 0.3793, 0.2877], ["Si", 0.227, 0.3878, 0.384], ["O", 0.8848, 0.9085, 0.8361], ["O", 0.7879, 0.8203, 0.6676], ["O", 0.1367, 0.3143, 0.9247], ["O", 0.1344, 0.1283, 0.338], ["Hf", 0.3691, 0.1237, 0.9891], ["Hf", 0.5058, 0.5682, 0.1545], ["O", 0.5224, 0.4937, 0.809], ["Si", 0.1304, 0.7427, 0.698], ["O", 0.4935, 0.1581, 0.0884], ["O", 0.2816, 0.9758, 0.9566], ["O", 0.5248, 0.3397, 0.456], ["Si", 0.764, 0.5359, 0.2925], ["Hf", 0.0379, 0.9205, 0.1257], ["O", 0.5504, 0.2596, 0.7678], ["Hf", 0.2637, 0.397, 0.9976], ["Si", 0.8676, 0.8619, 0.9618], ["Si", 0.3607, 0.8609, 0.9759], ["Si", 0.0082, 0.3352, 0.9604], ["O", 0.7766, 0.6731, 0.3217], ["Hf", 0.4176, 0.6237, 0.8743], ["O", 0.1566, 0.1167, 0.5613], ["O", 0.3924, 0.9185, 0.3452], ["Si", 0.1157, 0.051, 0.4495], ["Si", 0.6745, 0.7536, 0.6453], ["Hf", 0.3762, 0.8493, 0.699], ["O", 0.341, 0.3389, 0.325], ["Si", 0.6521, 0.5277, 0.7785], ["O", 0.2155, 0.8471, 0.7189], ["O", 0.9881, 0.0018, 0.455], ["O", 0.3587, 0.1433, 0.4723], ["O", 0.693, 0.6947, 0.5239], ["O", 0.6902, 0.1403, 0.909], ["O", 0.4033, 0.6971, 0.2141], ["O", 0.4423, 0.8998, 0.0756], ["O", 0.9144, 0.2383, 0.9506], ["O", 0.709, 0.1675, 0.1523], ["O", 0.1709, 0.6673, 0.5858], ["O", 0.8682, 0.9795, 0.039], ["O", 0.9549, 0.9027, 0.2619], ["O", 0.4806, 0.0771, 0.8769], ["O", 0.2628, 0.2362, 0.1039], ["O", 0.8993, 0.5921, 0.0698], ["Si", 0.5605, 0.993, 0.6304], ["O", 0.5394, 0.599, 0.9944], ["O", 0.5987, 0.8147, 0.3618], ["O", 0.4289, 0.8184, 0.8617], ["O", 0.1974, 0.9364, 0.4468], ["O", 0.4271, 0.0051, 0.6534], ["O", 0.6389, 0.6663, 0.7417], ["O", 0.1072, 0.6156, 0.2539], ["O", 0.5689, 0.0088, 0.2418], ["O", 0.5912, 0.0325, 0.5062], ["O", 0.8025, 0.8722, 0.423], ["O", 0.36, 0.7973, 0.5332], ["O", 0.7603, 0.7867, 0.9856], ["O", 0.8911, 0.4829, 0.2827], ["O", 0.5249, 0.2034, 0.2952], ["O", 0.7017, 0.4776, 0.3951], ["Hf", 0.4786, 0.0602, 0.3947], ["Hf", 0.0082, 0.5048, 0.1731], ["O", 0.2056, 0.3149, 0.4942], ["O", 0.6994, 0.5239, 0.171], ["O", 0.5203, 0.4248, 0.244], ["O", 0.2391, 0.5192, 0.4322], ["Hf", 0.2428, 0.6701, 0.1478], ["O", 0.3902, 0.6695, 0.7101], ["Hf", 0.5146, 0.8343, 0.2169], ["Hf", 0.0116, 0.6183, 0.9226], ["Si", 0.8958, 0.8032, 0.746], ["Hf", 0.1279, 0.2176, 0.1954], ["O", 0.3644, 0.2817, 0.9158], ["O", 0.3101, 0.7287, 0.9963], ["O", 0.9873, 0.7999, 0.0041], ["O", 0.0079, 0.8032, 0.6715], ["Hf", 0.804, 0.1392, 0.0177], ["O", 0.6814, 0.4633, 0.6629], ["O", 0.612, 0.7189, 0.1476], ["Si", 0.4768, 0.3358, 0.3322], ["Si", 0.302, 0.8519, 0.4226], ["O", 0.9989, 0.7702, 0.4333]]}, "run_times": ["r²SCAN and HSE06 on the channel in our DFT code, 2 runs (3 to 12 atoms): 24 to 45 s each on 16 vCPUs (AMD EPYC, Intel Xeon).", "melt, quench and vibrations of the glass with PET-MAD, 6 runs (108 atoms): 848 to 2,033 s each on 4 vCPUs (AMD EPYC, Intel Xeon).", "r²SCAN relaxation of the glass in our DFT code, 6 runs (108 atoms): 125 to 521 s each on 16 vCPUs (AMD EPYC, Intel Xeon).", "levels of the glass in our DFT code, once with HSE06 and twice with dielectric-dependent PBE0, 6 runs (108 atoms): 339 to 556 s each on 16 vCPUs (AMD EPYC).", "melt and quench of the film with PET-MAD, 16 runs (138 atoms): 853 to 2,186 s each on 4 vCPUs (AMD EPYC, Intel Xeon).", "relaxation of the sheet on the film with PET-MAD and D3, 16 runs (174 atoms): 344 to 822 s each on 4 vCPUs (AMD EPYC).", "r²SCAN+rVV10 relaxation of the stack in our DFT code, 16 runs (174 atoms): 112 to 174 s each on 16 vCPUs (AMD EPYC)."]}